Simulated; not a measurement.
{"material": "amorphous SiO₂/largely crystalline HfO₂ with an oxide layer of 75% P and 25% In", "family": "dipole layers between amorphous silica and largely crystalline hafnia", "design": {"dopant": "P", "codopant": "In", "share": 25}, "added_cations_1e14_per_cm2": {"In": 1.81, "P": 5.44}, "method": "Learned potentials made this structure. NEP89 quenched the two films, and PET-MAD relaxed them, and then, with every mass set to 25 u, melted the middle of the stack at 5000 K, held it at 3200 K for 4.5 ps, cooled it to 1400 K in 9 ps and then to 100 K, and relaxed it. r²SCAN at 500 eV (PAW, Γ point, dipole correction) then relaxed it for up to 12 steps, towards 0.12 eV/Å. Atoms tagged 0 stayed where the potentials put them, and those tagged 2 moved as one body. The undoped stacks' and crystalline oxides' values were calculated beforehand in the DFT code, with the same PAW files. A threshold shift is the vacuum step of a blank, which is the same stack with a layer of HfO₂, less this stack's. In trials with P alone, no chain of bonds joined the silica to the hafnia in 3 of 16 cells. The shift of such a cell is that of two separate faces with the oxide between them, and not of a bonded gate stack.", "check_against_measurements": "This method missed its check: for six elements, differences between mean shifts were 0.32 V off, where 0.25 was allowed and predicting no change gives 0.44. That supports a large change's direction, and not its size. The other quantities are unchecked. No measured shift was compared for In. No measured shift was compared for P.", "limits": "There is no silicon channel, gate metal or fixed charge, and the layer was put at the interface by hand. The potentials have no explicit long-range electrostatics. PET-MAD's energies favour large dipoles more than r²SCAN's do, so it probably exaggerates differences between layers. The slab's free faces can set its gap. The melt's height is fixed by an assumed volume for each oxide, which the added thickness mostly repeats.", "note": "This is one small glass. Its step scatters from glass to glass by 0.6 to 1.2 V, depending on the layer, so only the mean of many is a prediction. A state's shares are as the DFT code divides it among the atoms, and another division would give other shares.", "zero_of_the_shifts": "The blank only adds HfO₂ to HfO₂, which should shift nothing, yet its vacuum step lies 0.26 ± 0.05 V from that of the stack with no layer, for an unknown cause. So the zero of these shifts is unsure by about that much, and those from the blank were mostly more negative than the measured ones.", "threshold_shift_of_all_cells_V": {"mean": -0.354, "standard_error": 0.098, "cells": 124, "mean_from_the_stack_with_no_layer": -0.081}, "r2SCAN": {"vacuum_step_hafnia_less_silica_eV": -2.91, "slab_gap_eV": 2.165, "highest_filled_state_shares": {"Si": 0.04, "O": 0.96, "Hf": 0.0, "In": 0.01, "P": 0.0}, "lowest_empty_state_shares": {"Si": 0.02, "O": 0.48, "Hf": 0.01, "In": 0.43, "P": 0.05}, "threshold_shift_V": 1.304, "largest_force_left_eV_per_angstrom": 0.092, "dopants": {"In": {"effective_coordination_number": 3.91, "oxygen_bond_angstrom": 2.053, "share_of_its_oxygens_on_Si": 0.62, "share_of_its_oxygens_on_Hf": 0.0}, "P": {"effective_coordination_number": 3.94, "oxygen_bond_angstrom": 1.536, "share_of_its_oxygens_on_Si": 0.23, "share_of_its_oxygens_on_Hf": 0.55}}, "Si_O_Si_bridges": 44, "oxygens_on_one_Si": 9, "O_O_bonds": 0}, "structure_from_the_learned_potentials": {"cell_angstrom": [10.5, 10.5, 30.0], "elements": "Si Si O O Si O O Si O Si Si Si O O O O Si Si O O O O Si O O O O O Si O Si O O O O O Si O Si O Si O O O O O O O O O Si O Si Si Si Si O Si O O O O O Si Si O O O O O O Si O Hf O Hf O O O O O O O O O Hf O Hf Hf O O O O O O Hf Hf O Hf Hf O O O O O O Hf Hf O Hf Hf Hf O O Hf O Hf O O Hf O Hf O O Hf Hf O Hf O O O O O O Hf O O O O Hf O Hf O O In P O O O P O O P In O O O O P O O P O O O O O P O O", "tags": "01100001000110100010110101011010010101101011100000010111000111101101010122212111112121121221121211112112222111212221222222221211222111221122111111111111111111111111111111", "positions_angstrom": [[4.136, 7.156, 6.268], [7.405, 9.458, 11.606], [7.382, 2.999, 11.008], [8.192, 3.64, 8.586], [0.783, 10.255, 5.92], [3.46, 0.611, 8.952], [5.888, 6.121, 8.486], [5.451, 6.28, 11.321], [10.328, 5.417, 7.865], [1.398, 2.364, 6.413], [1.23, 7.497, 5.839], [4.832, 7.958, 13.918], [7.973, 8.598, 10.438], [1.045, 3.868, 5.989], [2.23, 4.421, 10.173], [9.166, 0.664, 8.785], [3.33, 0.616, 7.344], [4.938, 7.411, 8.883], [5.223, 6.835, 12.869], [4.761, 0.127, 6.805], [5.688, 1.368, 12.566], [6.823, 3.342, 17.844], [5.347, 4.935, 7.464], [3.364, 0.282, 11.589], [4.253, 4.158, 8.373], [4.466, 9.465, 13.493], [7.31, 9.97, 7.021], [1.149, 6.802, 9.944], [8.514, 7.004, 10.525], [4.71, 5.647, 6.149], [8.592, 3.686, 10.118], [0.608, 2.029, 7.794], [0.932, 1.259, 5.284], [1.248, 1.07, 10.16], [3.703, 7.352, 7.826], [4.811, 4.823, 11.01], [5.804, 9.42, 7.089], [3.758, 2.514, 10.511], [9.106, 7.841, 13.312], [8.168, 1.87, 6.639], [10.486, 1.582, 9.234], [9.794, 10.191, 6.516], [7.994, 0.475, 11.659], [5.809, 9.613, 11.374], [10.489, 4.543, 12.908], [0.265, 6.257, 5.395], [1.03, 7.616, 7.468], [5.348, 8.243, 6.021], [2.071, 10.156, 6.938], [5.714, 8.797, 8.593], [7.937, 3.423, 7.012], [9.934, 2.764, 10.217], [8.584, 0.428, 7.263], [2.876, 1.177, 10.315], [3.752, 4.053, 9.976], [9.844, 5.143, 14.213], [6.418, 3.913, 6.836], [10.377, 4.962, 6.302], [2.784, 7.264, 5.411], [4.551, 7.304, 10.43], [9.556, 7.259, 11.855], [9.078, 5.165, 10.558], [8.972, 3.953, 15.017], [0.256, 6.779, 8.633], [4.796, 10.496, 12.25], [7.026, 6.373, 11.035], [2.973, 2.084, 6.715], [9.248, 7.221, 9.079], [0.846, 8.879, 5.069], [7.727, 8.716, 13.06], [8.918, 4.305, 6.058], [7.198, 1.809, 12.079], [3.583, 0.315, 24.867], [10.203, 7.313, 23.404], [6.069, 2.063, 23.104], [8.52, 5.626, 20.819], [6.067, 5.562, 23.111], [4.736, 7.028, 21.112], [7.403, 7.513, 20.738], [7.558, 3.842, 21.222], [2.021, 5.475, 19.196], [5.7, 8.192, 15.372], [0.818, 9.061, 23.111], [8.625, 9.614, 16.813], [0.815, 5.564, 23.117], [0.809, 7.123, 19.339], [9.821, 2.338, 19.173], [2.29, 2.064, 24.496], [5.602, 0.42, 19.22], [8.831, 3.812, 24.872], [8.792, 2.068, 22.908], [7.052, 2.436, 15.521], [1.441, 10.232, 16.746], [3.545, 2.07, 22.912], [9.596, 0.285, 21.256], [10.202, 3.813, 23.401], [3.149, 2.01, 20.745], [2.196, 7.384, 20.848], [0.572, 3.827, 19.454], [8.785, 2.128, 20.796], [6.068, 9.062, 23.108], [7.052, 5.444, 19.414], [9.994, 3.856, 21.28], [3.543, 9.061, 22.915], [3.581, 3.812, 24.87], [8.789, 5.562, 22.915], [2.289, 5.562, 24.5], [3.309, 9.151, 20.754], [6.117, 0.96, 17.269], [8.792, 8.974, 20.856], [2.289, 9.061, 24.499], [3.527, 3.853, 17.866], [8.832, 0.316, 24.862], [8.83, 7.313, 24.874], [7.538, 9.061, 24.496], [6.952, 1.678, 20.073], [10.206, 0.313, 23.395], [6.39, 3.812, 24.922], [3.54, 5.562, 22.914], [7.54, 2.064, 24.492], [3.58, 7.312, 24.869], [4.956, 0.314, 23.398], [6.392, 0.315, 24.922], [1.14, 3.811, 24.928], [3.276, 5.468, 20.845], [7.538, 5.562, 24.499], [7.643, 9.865, 19.18], [6.132, 3.654, 19.864], [1.143, 0.314, 24.922], [1.14, 7.315, 24.932], [6.39, 7.313, 24.924], [4.619, 2.32, 19.231], [4.705, 0.367, 21.154], [2.174, 0.268, 20.82], [4.952, 3.812, 23.396], [8.792, 9.059, 22.914], [4.692, 3.838, 21.33], [3.655, 7.256, 14.949], [0.818, 2.065, 23.108], [4.953, 7.311, 23.398], [2.207, 2.741, 18.753], [5.83, 7.049, 19.344], [10.029, 7.42, 21.22], [2.104, 3.725, 21.06], [10.212, 10.041, 15.613], [8.26, 8.907, 18.088], [9.573, 8.491, 18.873], [4.784, 2.971, 16.472], [7.273, 7.783, 17.903], [1.079, 5.416, 16.643], [9.437, 1.482, 15.28], [2.573, 5.003, 16.526], [6.17, 2.421, 16.852], [0.689, 5.26, 11.15], [10.182, 8.788, 14.064], [3.465, 0.347, 18.237], [0.333, 4.311, 17.352], [4.714, 6.93, 17.399], [8.455, 2.52, 14.827], [9.93, 5.626, 19.411], [3.62, 9.058, 16.607], [2.604, 9.79, 17.62], [4.956, 8.976, 19.408], [4.558, 5.075, 19.146], [0.59, 5.536, 15.182], [8.876, 6.446, 14.167], [2.166, 8.801, 18.727], [4.432, 7.78, 16.219], [8.063, 2.388, 13.361], [0.906, 6.819, 17.25]]}, "structure_after_r2SCAN": {"cell_angstrom": [10.5, 10.5, 30.0], "elements": "Si Si O O Si O O Si O Si Si Si O O O O Si Si O O O O Si O O O O O Si O Si O O O O O Si O Si O Si O O O O O O O O O Si O Si Si Si Si O Si O O O O O Si Si O O O O O O Si O Hf O Hf O O O O O O O O O Hf O Hf Hf O O O O O O Hf Hf O Hf Hf O O O O O O Hf Hf O Hf Hf Hf O O Hf O Hf O O Hf O Hf O O Hf Hf O Hf O O O O O O Hf O O O O Hf O Hf O O In P O O O P O O P In O O O O P O O P O O O O O P O O", "tags": "01100001000110100010110101011010010101101011100000010111000111101101010122212111112121121221121211112112222111212221222222221211222111221122111111111111111111111111111111", "positions_angstrom": [[4.136, 7.156, 6.268], [7.397, 9.434, 11.652], [7.368, 2.95, 10.997], [8.192, 3.64, 8.586], [0.783, 10.255, 5.92], [3.46, 0.611, 8.952], [5.888, 6.121, 8.486], [5.432, 6.285, 11.332], [10.328, 5.417, 7.865], [1.398, 2.364, 6.413], [1.23, 7.497, 5.839], [4.779, 7.943, 13.946], [7.987, 8.597, 10.477], [1.045, 3.868, 5.989], [2.216, 4.398, 10.155], [9.166, 0.664, 8.785], [3.33, 0.616, 7.344], [4.938, 7.411, 8.883], [5.172, 6.824, 12.895], [4.761, 0.127, 6.805], [5.655, 1.346, 12.579], [6.779, 3.367, 17.929], [5.347, 4.935, 7.464], [3.347, 0.267, 11.586], [4.253, 4.158, 8.373], [4.416, 9.448, 13.509], [7.31, 9.97, 7.021], [1.137, 6.781, 9.954], [8.51, 6.994, 10.553], [4.71, 5.647, 6.149], [8.576, 3.664, 10.121], [0.608, 2.029, 7.794], [0.932, 1.259, 5.284], [1.244, 1.072, 10.162], [3.703, 7.352, 7.826], [4.793, 4.83, 11.01], [5.804, 9.42, 7.089], [3.761, 2.509, 10.517], [9.086, 7.804, 13.344], [8.168, 1.87, 6.639], [10.487, 1.578, 9.229], [9.794, 10.191, 6.516], [7.983, 0.454, 11.738], [5.802, 9.582, 11.415], [10.527, 4.549, 12.951], [0.265, 6.257, 5.395], [1.03, 7.616, 7.468], [5.348, 8.243, 6.021], [2.071, 10.156, 6.938], [5.714, 8.797, 8.593], [7.937, 3.423, 7.012], [9.932, 2.761, 10.218], [8.584, 0.428, 7.263], [2.872, 1.175, 10.311], [3.745, 4.047, 9.969], [9.842, 5.124, 14.244], [6.418, 3.913, 6.836], [10.377, 4.962, 6.302], [2.784, 7.264, 5.411], [4.549, 7.312, 10.432], [9.546, 7.233, 11.89], [9.039, 5.137, 10.6], [8.98, 3.923, 15.049], [0.256, 6.779, 8.633], [4.769, 10.471, 12.258], [7.011, 6.386, 11.078], [2.973, 2.084, 6.715], [9.244, 7.197, 9.107], [0.846, 8.879, 5.069], [7.706, 8.676, 13.101], [8.918, 4.305, 6.058], [7.163, 1.789, 12.096], [3.548, 0.306, 24.962], [10.168, 7.304, 23.498], [6.034, 2.054, 23.198], [8.492, 5.624, 20.912], [6.032, 5.553, 23.206], [4.713, 7.02, 21.2], [7.371, 7.512, 20.83], [7.539, 3.829, 21.311], [1.99, 5.465, 19.294], [5.631, 8.199, 15.416], [0.783, 9.052, 23.206], [8.619, 9.566, 16.882], [0.781, 5.555, 23.212], [0.79, 7.115, 19.41], [9.786, 2.332, 19.266], [2.255, 2.055, 24.59], [5.576, 0.416, 19.281], [8.797, 3.803, 24.967], [8.758, 2.059, 23.003], [7.02, 2.482, 15.593], [1.382, 10.249, 16.846], [3.511, 2.061, 23.006], [9.562, 0.274, 21.359], [10.168, 3.804, 23.495], [3.136, 2.018, 20.836], [2.175, 7.386, 20.932], [0.535, 3.816, 19.54], [8.757, 2.111, 20.887], [6.033, 9.053, 23.203], [7.018, 5.446, 19.525], [9.971, 3.843, 21.377], [3.509, 9.052, 23.01], [3.546, 3.804, 24.965], [8.755, 5.553, 23.01], [2.254, 5.553, 24.595], [3.289, 9.152, 20.832], [6.119, 0.981, 17.354], [8.755, 8.958, 20.943], [2.254, 9.052, 24.594], [3.494, 3.843, 17.949], [8.797, 0.306, 24.957], [8.795, 7.304, 24.968], [7.503, 9.052, 24.591], [6.929, 1.67, 20.152], [10.171, 0.304, 23.49], [6.356, 3.803, 25.016], [3.506, 5.553, 23.008], [7.505, 2.055, 24.587], [3.546, 7.303, 24.963], [4.921, 0.304, 23.492], [6.358, 0.306, 25.016], [1.106, 3.802, 25.022], [3.243, 5.469, 20.936], [7.503, 5.552, 24.593], [7.628, 9.86, 19.249], [6.113, 3.646, 19.95], [1.108, 0.305, 25.016], [1.105, 7.306, 25.026], [6.355, 7.304, 25.019], [4.594, 2.311, 19.32], [4.69, 0.36, 21.238], [2.169, 0.273, 20.921], [4.917, 3.804, 23.491], [8.757, 9.05, 23.008], [4.671, 3.825, 21.421], [3.603, 7.237, 14.989], [0.783, 2.056, 23.203], [4.918, 7.302, 23.492], [2.188, 2.738, 18.864], [5.794, 7.042, 19.411], [9.997, 7.418, 21.318], [2.082, 3.727, 21.165], [10.18, 10.021, 15.642], [8.24, 8.889, 18.166], [9.54, 8.458, 18.961], [4.754, 2.965, 16.558], [7.239, 7.773, 17.995], [1.038, 5.396, 16.718], [9.339, 1.432, 15.285], [2.534, 4.984, 16.617], [6.152, 2.44, 16.921], [0.657, 5.214, 11.132], [10.159, 8.746, 14.117], [3.455, 0.325, 18.299], [0.301, 4.296, 17.446], [4.663, 6.935, 17.448], [8.405, 2.519, 14.848], [9.903, 5.619, 19.512], [3.524, 9.025, 16.654], [2.558, 9.787, 17.69], [4.941, 8.97, 19.494], [4.522, 5.067, 19.232], [0.553, 5.52, 15.264], [8.856, 6.413, 14.202], [2.128, 8.805, 18.812], [4.369, 7.772, 16.256], [7.967, 2.422, 13.397], [0.879, 6.795, 17.338]]}, "run_times": ["melt and quench of 2 cells with the learned potential PET-MAD, 64 runs (170 atoms): 2,141 to 4,055 s each on 4 vCPUs (AMD EPYC, Intel Xeon).", "r²SCAN relaxation, 128 runs (170 atoms): 120 to 1,456 s each on 16 vCPUs (AMD EPYC, Intel Xeon).", "HSE06 single point, 4 runs (170 atoms): 403 to 1,291 s each on 16 vCPUs (AMD EPYC, Intel Xeon)."]}